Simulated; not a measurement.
{"formula": "TiO2", "space_group": "I4_1/amd", "property": "a dopant's or impurity's charge states, levels and formation energy", "of": {"defect": "interstitial B"}, "series": ["Guests between the atoms in TiO2 (I4_1/amd)", "B between the atoms in different crystals"], "results": {"r²SCAN": {"method": {"name": "r²SCAN supercell at one k-point, searched from several starting structures in PBEsol, corrected for its size, and set against HSE06's band edges, with the energies of the states that are stable or nearly so from a larger supercell of 144 atoms", "program": "VASP 6.6.1 for the supercells and the alignment of the band edges, and our DFT code for the host's permittivities, gap in HSE06 and competing phases, with our own scripts for the search, the relaxations and the size correction", "known_error": "As it's run here, against 10 measured levels of interstitials (all in Si or Ge), this method was 0.08 eV off on average, or 7% of the gap (18% at worst), where guessing mid-gap is 27% off. Any that it didn't find in the gap (2) count as at its edge. That passed our mark. The tests of the method as it's run here weren't blind: the calculation, and our rules for which values count, were refined after results on those cases had been seen, though nothing was fitted to them. Formation energies were checked only for 8 interstitial 3d metals in Si, and were 0.43 eV (16%) from measured ones on average, and mostly too low.", "formation_energies": "They are VASP's, all lowered by 0.19 eV, which is our DFT code's difference from it on single points at a charge of +3, each with its own elements. That is because VASP's PAW files here are lighter."}, "values": {"host_band_gap_in_HSE06_eV": 3.63, "stable_charges": [3, 2, 1, 0], "transition_levels": [{"charges": "+3/+2", "rests_on": "a hydrogen-like model with r²SCAN's band mass", "above_valence_band_eV": 3.59, "below_conduction_band_eV": 0.04, "kind": "shallow donor"}, {"charges": "+2/+1", "rests_on": "a hydrogen-like model with r²SCAN's band mass", "above_valence_band_eV": 3.62, "below_conduction_band_eV": 0.02, "kind": "shallow donor"}, {"charges": "+1/0", "rests_on": "a hydrogen-like model with r²SCAN's band mass", "above_valence_band_eV": 3.63, "below_conduction_band_eV": 0.0, "kind": "shallow donor"}], "formation_energy_with_fermi_level_at_valence_band_top_eV": {"+3": -9.78, "+2": -6.19, "+1": -2.58, "0": 1.05}, "formation_energy_with_fermi_level_in_mid_gap_eV": -4.34, "growth_for_these_energies": {"favours_the_defect": "most", "chemical_potentials_from_elements_at_0_K_eV": {"B": -0.57}, "in_equilibrium_with": ["solid TiB₂ from the Materials Project", "solid Ti₅B₁₂O₂₆ from the Materials Project"]}}, "bader_charges": {"method": "Bader's partition of r²SCAN's density in our DFT code, on VASP's structures and spins, in units of e. They are usually much smaller than formal charges.", "by_the_cell's_charge": {"+3": {"guest": 2.42, "nearest_neighbours": [{"element": "O", "count": 3, "mean_charge": -1.49, "in_the_perfect_crystal": -1.19}]}}}, "second_code": {"method": "Our DFT code repeated the stable states in r²SCAN as single points on VASP's structures and spins, with its own PAW files and its own energies of the elements. It then searched each for a lower electronic state, with the spin free and the atoms held. The structures, the band edges, any change in a larger supercell and any hydrogen-like estimate are taken from the first calculation, so those aren't checked.", "formation_energy_from_the_elements_in_mid_gap": {"VASP_eV": -4.71, "dft_eV": -4.9, "difference_as_percent": -4.0}, "search_by_charge": {"+3": "It found no state more than 0.05 eV lower."}}}, "HSE06": {"method": {"name": "HSE06 supercell at one k-point, with the atoms relaxed from where r²SCAN left them after a search in PBEsol, and corrected for its size, with r²SCAN's changes of energy in a larger supercell of 144 atoms", "program": "Our DFT code, after the semilocal runs in VASP 6.6.1, with our own scripts for the search, the relaxations and the size correction", "known_error": "As it's run here, against 9 measured levels of interstitials (all in Si or Ge), this method was 0.13 eV off on average, or 12% of the gap (28% at worst), where guessing mid-gap is 26% off. Any that it didn't find in the gap (2) count as at its edge. That missed our pass mark, since it lacked over a fifth of the levels. It gave no value for 1 more. The tests of the method as it's run here weren't blind: the calculation, and our rules for which values count, were refined after results on those cases had been seen, though nothing was fitted to them."}, "values": {"host_band_gap_eV": 3.67, "stable_charges": [3, 2, 1, 0], "transition_levels": [{"charges": "+3/+2", "rests_on": "a hydrogen-like model with r²SCAN's band mass", "above_valence_band_eV": 3.63, "below_conduction_band_eV": 0.04, "kind": "shallow donor"}, {"charges": "+2/+1", "rests_on": "a hydrogen-like model with r²SCAN's band mass", "above_valence_band_eV": 3.65, "below_conduction_band_eV": 0.02, "kind": "shallow donor"}, {"charges": "+1/0", "rests_on": "a hydrogen-like model with r²SCAN's band mass", "above_valence_band_eV": 3.67, "below_conduction_band_eV": 0.0, "kind": "shallow donor"}]}}, "DD-RSH-CAM": {"method": {"name": "DD-RSH-CAM supercell at one k-point, with the atoms relaxed from where r²SCAN left them after a search in PBEsol, and corrected for its size, with r²SCAN's changes of energy in a larger supercell of 144 atoms", "program": "Our DFT code, after the semilocal runs in VASP 6.6.1, with our own scripts for the search, the relaxations and the size correction", "known_error": "As it's run here, against 9 measured levels of interstitials (all in Si or Ge), this method was 0.23 eV off on average, or 20% of the gap (54% at worst), and mostly too high, where guessing mid-gap is 26% off. Any that it didn't find in the gap (2) count as at its edge. That missed our pass mark, since it lacked over a fifth of the levels. It gave no value for 1 more. The tests of the method as it's run here weren't blind: the calculation, and our rules for which values count, were refined after results on those cases had been seen, though nothing was fitted to them."}, "values": {"host_band_gap_eV": 4.66, "stable_charges": [3, 2, 1, 0], "transition_levels": [{"charges": "+3/+2", "rests_on": "a hydrogen-like model with r²SCAN's band mass", "above_valence_band_eV": 4.62, "below_conduction_band_eV": 0.04, "kind": "shallow donor"}, {"charges": "+2/+1", "rests_on": "a hydrogen-like model with r²SCAN's band mass", "above_valence_band_eV": 4.64, "below_conduction_band_eV": 0.02, "kind": "shallow donor"}, {"charges": "+1/0", "rests_on": "a hydrogen-like model with r²SCAN's band mass", "above_valence_band_eV": 4.66, "below_conduction_band_eV": 0.0, "kind": "shallow donor"}]}}}, "agreement": "The functionals r²SCAN, HSE06 and DD-RSH-CAM agree that this defect can turn positive (a donor level), and that it is stable at a charge of +3, +2, +1 and 0. A level counts here however deep it is, and needn't dope the crystal. Of the levels that can be compared, (+2/+1) differs most: r²SCAN, HSE06 and DD-RSH-CAM make it shallow by the same hydrogen-like model, and differ by 1% of the gap. These results aren't independent: the hybrids start from r²SCAN's structures and spins, or from each other's, and try no other charge, and r²SCAN takes HSE06's band edges.", "formation_energy_from_the_elements_in_mid_gap": {"about": "The guest comes from its element at 0 K, and any atom that it replaces returns to its own, so no compound limits their chemical potentials. The Fermi level is in the middle of HSE06's gap, and each method has its own lowest charge there. The elements have r²SCAN's structures and magnetic orders in each method, but for weak moments and moves worth under 0.05 eV, and any change that r²SCAN found in a larger supercell is added in each. Unless it's noted otherwise, the r²SCAN and rev-vdW-DF2 values are VASP's, shifted by our DFT code's difference from it on single points in r²SCAN. The HSE06 value comes from the same code and supercells as its levels, with no dispersion forces. The rev-vdW-DF2 value comes from single points in VASP on r²SCAN's structures and spins, at each charge within 0.5 eV of the lowest in r²SCAN. HSE06's and rev-vdW-DF2's formation energies haven't been checked against measurements.", "r²SCAN": {"program": "VASP, shifted towards our DFT code", "charge": 3, "energy_eV": -4.9}, "HSE06": {"program": "our DFT code", "charge": 3, "energy_eV": -5.35, "by_charge_with_fermi_level_at_valence_band_top_eV": {"+3": -10.86}}, "rev-vdW-DF2": {"program": "VASP, shifted towards our DFT code", "charge": 3, "energy_eV": -4.64}, "agreement": {"on_the_sign": "they agree", "spread_eV": 0.71, "spread_as_percent_of_the_mean_size": 14}}, "explaining_quantities": {"about": "These are for the first supercell, and the charges that came out stable, except those whose energy is only an estimate. Each functional relaxes from the last one's structure, and stops once it's predicted to gain under 8 meV more (16 in r²SCAN, after its first step), so distances may be a few hundredths of an Å off its own minimum, or still the last one's. One k-point can split bonds that should be equal, by as much as 6% for a soft centre in a narrow gap, and so a splitting of that size doesn't show a real distortion. A guest's move off its site may be false too. Orbitals are Kohn–Sham ones at the supercell's one k-point, which misses the band edges, and count from that functional's own valence-band top with no correction for the cell's charge, so they aren't transition levels. The nearest atoms needn't all be bonded.", "host_band_edges_on_r²SCAN's_structure_with_the_mean_potentials_aligned": {"r²SCAN": {"valence_band_top_eV": 0.0, "conduction_band_bottom_eV": 2.51}, "HSE06": {"valence_band_top_eV": -0.63, "conduction_band_bottom_eV": 3.0}}, "host_static_permittivity_in_r²SCAN_principal_values": [27.2, 58.1, 58.1], "r²SCAN": {"moments_and_shares": "within VASP's atomic spheres", "by_charge": {"+3": {"nearest_atoms_Å": {"O": [1.37, 1.38, 1.4], "Ti": [2.56]}, "largest_move_of_a_host_atom_Å": 0.63, "the_cell's_moment_μB": 0, "highest_filled_orbital": {"eV": -0.12, "percent_on_the_guest": 0}, "lowest_empty_orbital": {"eV": 2.92, "percent_on_the_guest": 0}}}}, "HSE06": {"moments_and_shares": "Hirshfeld's and Voronoi's, in our DFT code", "by_charge": {"+3": {"nearest_atoms_Å": {"O": [1.37, 1.38, 1.39], "Ti": [2.58]}, "largest_move_of_a_host_atom_Å": 0.63, "the_cell's_moment_μB": 0, "highest_filled_orbital": {"eV": -0.1, "percent_on_the_guest": 0}, "lowest_empty_orbital": {"eV": 4.15, "percent_on_the_guest": 0}}}}, "DD-RSH-CAM": {"moments_and_shares": "Hirshfeld's and Voronoi's, in our DFT code", "by_charge": {"+3": {"nearest_atoms_Å": {"O": [1.36, 1.37, 1.38], "Ti": [2.58]}, "largest_move_of_a_host_atom_Å": 0.64, "the_cell's_moment_μB": 0, "highest_filled_orbital": {"eV": -0.11, "percent_on_the_guest": 0}, "lowest_empty_orbital": {"eV": 5.12, "percent_on_the_guest": 0}}}}}, "structure": {"host": {"relaxed_in": "r²SCAN", "relaxed_by": "our DFT code", "origin_choice": 2, "cell": {"a": 3.778, "c": 9.58}, "sites": [["Ti", "4a", 0, 0.75, 0.125], ["O", "8e", 0, 0.25, 0.0823]], "starting_structure": "a measured one from the Crystallography Open Database"}, "defect_in_r²SCAN": {"supercell_vectors_Å": [[0.0, 0.0, 9.58], [-7.555, 7.555, 0.0], [-9.444, -1.889, 4.79]], "the_16_nearest_atoms_from_the_guest_by_charge_Å": {"+3": [["O", 1.27, -0.48, 0.19], ["O", -1.28, -0.49, 0.19], ["O", -0.01, 1.34, -0.41], ["Ti", 2.03, 1.55, -0.12], ["Ti", -2.05, 1.58, -0.12], ["O", 0.01, -2.64, -0.58], ["O", 0.01, -0.44, 2.73], ["O", -0.01, -0.48, -2.88], ["Ti", -0.01, 1.45, -2.6], ["O", -1.96, 1.38, 1.8], ["O", 1.97, 1.37, 1.81], ["Ti", -1.89, -0.47, 2.37], ["Ti", -1.85, -2.47, -0.15], ["Ti", 1.9, -0.5, 2.4], ["Ti", 1.89, -2.48, -0.14], ["O", 1.86, 1.45, -2.07]]}}}, "notes": {"on all the methods": ["Charges from +3 to −1 were calculated, in a supercell of 72 atoms whose images lie 9.6 Å apart. There, at one mean-value k-point, away from Γ, VASP relaxed 38 defect structures with PBEsol, and then, with r²SCAN, the best at each charge that the defect held. A relaxation stops, often at its first step in the second functional, once it is predicted to gain under 4 meV more in the first or 8 meV in the second (16 after its first step), and that gain is counted. One that runs out of steps may have up to 50 meV left. The size correction (after Kumagai and Oba) uses a static permittivity of 27 to 58 by axis. Of the structures in PBEsol, 12 began from random places, at a charge of +3. Where PBEsol left other forms near the best there, the lowest few were relaxed in r²SCAN too. Last, two in PBEsol began from the best structure of a nearby charge. That stage, with its finds carried to nearby charges, lowered the first supercell's own state by 0.42 eV at +3.", "Only its likeliest places and some random ones were calculated, so a lower one may have been missed.", "A guest that takes a host atom's site, and leaves that atom between the others, can count as this defect too, but the search often misses such forms. The values aren't compared with those of the two as separate defects, which may cost less.", "Only the nearest neighbours are listed, so longer bonds may be left out.", "Every value leaves out spin–orbit coupling, which in r²SCAN hardly changes the host's gap.", "The host was relaxed with its symmetry kept. On a coarser k-mesh that both codes took, VASP's gap with the supercell's PAW files differs from our DFT code's in HSE06 by −0.082 eV (−2.3%), and in DD-RSH-CAM by −0.095 eV (−2.1%). The conduction-band bottom is set by our DFT code's gap, so depths below it from VASP's cells would change by as much against VASP's own.", "DD-RSH-CAM's share of exact exchange comes from the electronic permittivity in r²SCAN, and wasn't made self-consistent. Fitted to the screening in the random-phase approximation on r²SCAN's bands, its inverse range is 1.39 Å⁻¹.", "The search can still miss a lower structure. In 91 settled defects of a random sample, twelve further random starting structures at each charge that they held lowered the least energy at some Fermi level by over 0.1 eV in 11, in r²SCAN's first supercell. The median of those falls was 0.4 eV (17% of the gap), and the largest 1.9 eV. Counting unstable charges too, 27 of 424 states fell by over 0.1 eV. This record's values include no such further random structures.", "At a charge of +3, the stage with random starts replaced the search's earlier state, for a gain of under 0.5 eV. That earlier state didn't go on to any larger supercell or hybrid, where it could be the lower. ", "To scale any error here, 0.1 eV is 2.8% of this crystal's gap in HSE06. The tests and other runs of ours that the methods' notes cite mostly used earlier builds of the programs."], "on r²SCAN": ["Aligned by the mean electrostatic potential, HSE06's valence-band top lies 0.63 eV below r²SCAN's, and its conduction-band bottom 0.49 eV above r²SCAN's, whose gap is 2.51 eV with the supercell's settings. Unless it is said below, a deep level stays put while those edges move, so its depth changes by that edge's shift.", "With r²SCAN, VASP also relaxed the states that are stable or nearly so in a larger supercell, of 144 atoms whose images lie 12.2 Å apart, and corrected them likewise. That changed their energies by +0.09 eV at +3. The results include those changes, while the structures are the first cell's. Any other charge takes the change of the nearest one that was repeated. Counting from the valence-band top, the first cell alone gave (+3/+2) shallow, about 0.038 eV from the conduction-band bottom by a hydrogen-like model; (+2/+1) shallow, about 0.017 eV from the conduction-band bottom by a hydrogen-like model; (+1/0) shallow, under 0.01 eV from the conduction-band bottom by a hydrogen-like model.", "The level (+3/+2) is shallow: no deeper state of its electron was found by a search that began in PBEsol, and a hydrogen-like model with a calculated band mass of 0.63 free-electron masses binds it by roughly 0.038 eV. The level (+2/+1) is shallow: no deeper state of its electron was found by a search that began in PBEsol, and a hydrogen-like model with a calculated band mass of 0.63 free-electron masses binds it by roughly 0.017 eV. The level (+1/0) is shallow: no deeper state of its electron was found by a search that began in PBEsol, and a hydrogen-like model with a calculated band mass of 0.63 free-electron masses binds it by under 0.01 eV.", "At a charge of +3, it has 3 O at 1.37 to 1.40 Å.", "From its element at 0 K, whatever else that would form, it costs 0.57 eV less.", "O₂ is taken as no richer than at 1000 K and 1 bar, and all else is at 0 K. With the Fermi level less than 3.26 eV above the valence-band top its energy is below zero, so it would form until it had pushed the Fermi level back.", "In such a compound of Ti, HSE06's gap may be too wide as well as too narrow, and the levels' depths err with it. The edges' error also passes into the formation energies of charged states, and of those with a shallow or localised carrier.", "The chemical potentials rest on energies at 0 K in r²SCAN, by our DFT code, of the elements, the host and any competing phases, each relaxed within its symmetry and searched for lower magnetic states in small cells. Those phases were picked from lists of known and predicted crystals by earlier calculations and learned potentials' estimates, so one may have been missed. Unmeasured cells that seem to be only the host with a little of the guest weren't counted.", "The potentials depend on a compound of which our lists have no measured structure. If it isn't really so stable, the defect would usually cost less."], "on HSE06": ["Our DFT code then relaxed the perfect cell and four of the defect's structures in HSE06, on the same lattice. The perfect cell's atoms moved by up to 0.01 Å, which gained 0.06 eV, and the defect's structures were given the same moves beforehand. The valence-band top and the gap of 3.67 eV are HSE06's by our DFT code for the crystal's own cell, whose atoms were relaxed likewise, but on a k-mesh and with its symmetry kept. That widened the gap by 0.04 eV.", "At each structure's end our DFT code searched for a lower electronic state, with the net spin free. The atoms were held in that search, so it can miss a state that is lower only once they have moved. For the states that count it found none more than 0.03 eV lower.", "With r²SCAN, VASP also relaxed the states that are stable or nearly so in a larger supercell, of 144 atoms whose images lie 12.2 Å apart, and corrected them likewise. That changed their energies by +0.09 eV at +3. HSE06 wasn't run in that cell, and its energies at those charges are given the same changes. Any other charge takes the change of the nearest one that was repeated.", "As the Fermi level rises through the gap, the defect's charge goes from +3 to +2, then +1, then 0. (+3/+2) is shallow: no deeper state of its electron was found, and a hydrogen-like model with a calculated band mass of 0.63 free-electron masses binds it by roughly 0.038 eV. (+2/+1) is shallow: no deeper state of its electron was found, and a hydrogen-like model with a calculated band mass of 0.63 free-electron masses binds it by roughly 0.017 eV. (+1/0) is shallow: no deeper state of its electron was found, and a hydrogen-like model with a calculated band mass of 0.63 free-electron masses binds it by under 0.01 eV. No negative state was found to be stable in the gap.", "Counting from the valence-band top, the study from r²SCAN's energies, in HSE06's gap of 3.63 eV on r²SCAN's structure, has (+3/+2) shallow, about 0.038 eV from the conduction-band bottom by a hydrogen-like model; (+2/+1) shallow, about 0.017 eV from the conduction-band bottom by a hydrogen-like model; (+1/0) shallow, under 0.01 eV from the conduction-band bottom by a hydrogen-like model.", "At a charge of +3, it has 3 O at 1.38 Å.", "The defect's own relaxation in HSE06 gained 0.05 eV at +3, 0.10 eV at +2 and 0.05 eV at +1.", "These further numbers aren't settled. Another state at a charge of +2 isn't counted, since some of the charge is in a band. If it is counted, then by HSE06's own states, at +3, +2 and +1, (+3/+2) lies 0.76 eV inside the conduction band. The energy of so spread an electron depends on the cell. At its one k-point, the perfect crystal's lowest empty level lies 0.46 eV above the conduction-band bottom, and the electron gains up to 0.16 eV by exchange with itself.", "A shallow level's depth isn't the hybrid's own, since the model takes the mass and permittivity that the study in r²SCAN used. In such a compound of Ti, HSE06's gap may be too wide as well as too narrow, and the levels' depths err with it."], "on DD-RSH-CAM": ["Our DFT code then relaxed the perfect cell and four of the defect's structures in DD-RSH-CAM, on the same lattice. The perfect cell's atoms moved by up to 0.03 Å, which gained 0.19 eV, and the defect's structures were given the same moves beforehand. The valence-band top and the gap of 4.66 eV are DD-RSH-CAM's by our DFT code for the crystal's own cell, whose atoms were relaxed likewise, but on a k-mesh and with its symmetry kept. That widened the gap by 0.09 eV. DD-RSH-CAM's share of exact exchange falls from 100% at short range to 17% at long range, which is the inverse of the crystal's electronic permittivity, and is half way between at 0.3 Å. Where a band edge is made of d levels whose shell isn't full, DD-RSH-CAM's gap can be far too wide: by 1 to 3 eV in the monoxides from MnO to NiO (Liu et al., 2020, J. Phys.: Condens. Matter 32, 015502). In our tests it is 0.7 eV too wide in TiO₂, whose shell is empty, and in LiCoO₂, whose cobalt has no moment, it is 6.5 eV where HSE06 gives 4.2.", "At each structure's end our DFT code searched for a lower electronic state, with the net spin free. The atoms were held in that search, so it can miss a state that is lower only once they have moved. For the states that count it found none more than 0.03 eV lower.", "With r²SCAN, VASP also relaxed the states that are stable or nearly so in a larger supercell, of 144 atoms whose images lie 12.2 Å apart, and corrected them likewise. That changed their energies by +0.09 eV at +3. DD-RSH-CAM wasn't run in that cell, and its energies at those charges are given the same changes. Any other charge takes the change of the nearest one that was repeated.", "As the Fermi level rises through the gap, the defect's charge goes from +3 to +2, then +1, then 0. (+3/+2) is shallow: no deeper state of its electron was found, and a hydrogen-like model with a calculated band mass of 0.63 free-electron masses binds it by roughly 0.038 eV. (+2/+1) is shallow: no deeper state of its electron was found, and a hydrogen-like model with a calculated band mass of 0.63 free-electron masses binds it by roughly 0.017 eV. (+1/0) is shallow: no deeper state of its electron was found, and a hydrogen-like model with a calculated band mass of 0.63 free-electron masses binds it by under 0.01 eV. No negative state was found to be stable in the gap.", "Counting from the valence-band top, the study from r²SCAN's energies, in HSE06's gap of 3.6 eV, has (+3/+2) shallow, about 0.038 eV from the conduction-band bottom by a hydrogen-like model; (+2/+1) shallow, about 0.017 eV from the conduction-band bottom by a hydrogen-like model; (+1/0) shallow, under 0.01 eV from the conduction-band bottom by a hydrogen-like model.", "At a charge of +3, it has 3 O at 1.37 Å.", "The defect's own relaxation in DD-RSH-CAM gained 0.12 eV at +3, 0.20 eV at +2 and 0.12 eV at +1.", "These further numbers aren't settled. Another state at a charge of +2 isn't counted, since some of the charge is in a band. If it is counted, then by DD-RSH-CAM's own states, at +3, +2 and +1, (+3/+2) lies 0.64 eV inside the conduction band. The energy of so spread an electron depends on the cell. At its one k-point, the perfect crystal's lowest empty level lies 0.45 eV above the conduction-band bottom, and the electron gains up to 0.32 eV by exchange with itself.", "A shallow level's depth isn't the hybrid's own, since the model takes the mass and permittivity that the study in r²SCAN used."]}, "run_times": ["HSE06 single point, with a search for lower states, in our DFT code (72 atoms): 17 s on one H200.", "HSE06 relaxation, with a search for lower states, in our DFT code (72 atoms): 12 s on one H200.", "HSE06 band edges of the host in our DFT code (6 atoms): 8 s on 16 vCPUs (AMD EPYC).", "HSE06 relaxation of the host's own cell in our DFT code (6 atoms): 70 s on 8 vCPUs (Intel Xeon).", "HSE06 band edges of the host in our DFT code (6 atoms): 18 s on 8 vCPUs (AMD EPYC).", "HSE06 relaxation, with a search for lower states, in our DFT code, 4 runs (73 atoms): 398 to 3,252 s each on 8 vCPUs (AMD EPYC, Intel Xeon).", "DD-RSH-CAM single point, with a search for lower states, in our DFT code (72 atoms): 22 s on one H200.", "DD-RSH-CAM relaxation, with a search for lower states, in our DFT code (72 atoms): 15 s on one H200.", "DD-RSH-CAM band edges of the host in our DFT code (6 atoms): 13 s on 16 vCPUs (AMD EPYC).", "DD-RSH-CAM relaxation of the host's own cell in our DFT code (6 atoms): 35 s on 8 vCPUs (AMD EPYC).", "DD-RSH-CAM band edges of the host in our DFT code (6 atoms): 32 s on 8 vCPUs (AMD EPYC).", "DD-RSH-CAM relaxation, with a search for lower states, in our DFT code, 4 runs (73 atoms): 2,029 to 3,252 s each on 8 vCPUs (Intel Xeon).", "HSE06 single point of a reference in our DFT code (12 atoms): 20 s on 8 vCPUs (AMD EPYC).", "r²SCAN single point, with a search for lower states, in our DFT code, 2 runs (72 to 73 atoms): 30 to 35 s each on 8 vCPUs (AMD EPYC).", "r²SCAN single point of a reference in our DFT code (12 atoms): 4 s on 8 vCPUs (AMD EPYC)."]}